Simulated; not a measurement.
{"formula": "BeGeN2", "space_group": "I-42d", "property": "doping limits", "method": {"name": "r²SCAN supercells of the charged native defects, at one k-point, corrected for their size, and set against HSE06's band edges", "program": "VASP 6.6.1, with our DFT code for the band edges and the permittivity, and pydefect 0.10.1 for the correction", "known_error": "Where two crystals' limits differed by 0.75 eV or more, the one with the lower value had reached the higher measured carrier density in 26 of 26 p-type pairs, mostly against three oxides, and 36 of 47 n-type ones, and in wide gaps the limits can be too hopeful by 0.7 eV or more."}, "notes": ["The limits are from vacancies of Be, Ge and N; interstitial Be, Ge and N; the antisites N on Be, N on Ge, Be on N, Ge on N, Ge on Be and Be on Ge. Net charges are in brackets, with any spin. With its electrons paired, each is taken at its usual charges, or, if it has none, at growing charges of both signs, up to one that is too great for it, and beyond 4 only as far as its ions' full charges lead. Unpaired electrons are tried where one of those states has a level for them. A listed state needn't be the defect's stable one anywhere in the gap, and at a high charge may include carriers that the host traps beside it. The supercell has 96 atoms, and its images lie 9.8 Å apart. There, at one mean-value k-point, away from Γ, VASP relaxed 109 defect structures with PBEsol, and then, with r²SCAN, each defect's best at each charge that it held. A relaxation stops, often at its first step in the second functional, once it is predicted to gain under 4 meV more in the first or 8 meV in the second, and that gain is counted. One that runs out of steps may have up to 50 meV left. The size correction (after Kumagai and Oba) uses a static permittivity of 8.9 to 9.5 by axis.", "A limit is the Fermi level at which the first of these native defects costs nothing, and says nothing of whether a dopant dissolves or is shallow.", "The remaining notes are on the crystal's structure and ground state.", "The gap in r²SCAN is typically 20 to 30% too narrow, by our tests."], "caution": "Some of these results are doubtful; see the notes after them.", "structure": {"cell": {"a": 4.177, "c": 8.429}, "sites": [["Be", "4a", 0, 0, 0], ["Ge", "4b", 0, 0, 0.5], ["N", "8d", 0.2321, 0.25, 0.125]], "relaxed_in": "r²SCAN", "starting_structure": "a calculated one from the Alexandria database"}, "values": {"host_band_gap_eV": 4.46, "p_type_limit_above_valence_band_eV": 1.08, "n_type_limit_below_conduction_band_eV": 1.28, "growth_for_these_limits": "the one that needs the least gas"}, "ground_state": {"method": "r²SCAN", "program": "our DFT code", "energy_above_hull_meV_per_atom": 0, "magnetic_order": "none"}, "notes_on_the_results": {"notes": ["Aligned by the mean electrostatic potential, HSE06's valence-band top lies 0.60 eV below r²SCAN's, and its conduction-band bottom 0.07 eV above r²SCAN's, whose gap is 3.79 eV with the supercell's settings. The chemical potentials are bounded by the crystal's competing phases, calculated in our DFT code with r²SCAN at 0 K, and by N₂ at 1000 K and 1 bar, with free energies from CODATA and the NIST-JANAF tables. Any lower form of its own formula is ignored.", "p-type limit: 1.08 eV, counted from the valence-band top into the gap. With the Fermi level there, Ge on Be (2+) costs nothing. This is with chemical potentials, counted from the elements at 0 K, of −1.53 eV for Be, 0.00 eV for Ge and −0.76 eV for N, in equilibrium with elemental Ge and solid Be₃N₂ from the Materials Project. By these energies the crystal can't form from N₂ at 1000 K and 1 bar (−1.03 eV for N), so the growth that needs the least of that gas is taken, whether or not it is the best. For p-type doping it is usually the worst.", "In that growth, with the Fermi level at the valence-band top, the formation energies, in the order in which the donors would pin it, are −2.17 eV for Ge on Be (2+), −1.10 eV for interstitial Be (2+), −0.30 eV for the N vacancy (+), −0.29 eV for the N vacancy (2+, spin 1/2), −0.22 eV for the N vacancy (3+), 0.00 eV for Be on N (3+), 1.84 eV for Be on N (5+), 3.07 eV for Ge on N (5+), 2.76 eV for Ge on N (4+, spin 1/2), 1.73 eV for Be on N (2+, spin 1/2), 3.55 eV for interstitial Ge (4+), 2.72 eV for Ge on N (3+), 3.79 eV for interstitial N (3+), 4.70 eV for interstitial Ge (3+, spin 1/2), 4.79 eV for N on Be (3+), 3.60 eV for Ge on N (2+, spin 1/2), 3.67 eV for interstitial N (2+, spin 1/2), 5.09 eV for N on Be (2+, spin 1/2), 5.95 eV for interstitial Ge (2+), 3.87 eV for Be on N (+), 4.26 eV for interstitial N (+, spin 1), 4.78 eV for Ge on N (+), 5.46 eV for N on Ge (+), 6.56 eV for N on Be (+) and 8.82 eV for interstitial Ge (+, spin 1/2). Where a defect costs more at a greater charge, by these energies it never takes that charge with the Fermi level in the gap. Ge on Be (2+) has 4 N at 1.85 Å, where Be had 4 N at 1.77 Å.", "n-type limit: 1.28 eV, counted from the conduction-band bottom into the gap. With the Fermi level there, Be on Ge (2−) costs nothing. This is in the same growth.", "In that growth, with the Fermi level at the conduction-band bottom, the formation energies, in the order in which the acceptors would pin it, are −2.56 eV for Be on Ge (2−), 0.33 eV for the Be vacancy (2−), 1.13 eV for the Ge vacancy (4−), 0.33 eV for Be on Ge (−, spin 1/2), 1.91 eV for the Ge vacancy (3−, spin 1/2), 3.94 eV for the N vacancy (3−), 6.78 eV for N on Ge (5−), 2.89 eV for the N vacancy (2−, spin 1/2), 6.06 eV for N on Ge (4−, spin 1/2), 5.52 eV for N on Ge (3−), 9.82 eV for N on Be (5−), 6.26 eV for interstitial N (3−), 2.20 eV for the N vacancy (−), 6.93 eV for N on Be (3−), 7.12 eV for Ge on N (3−), 7.12 eV for Be on N (3−), 5.34 eV for N on Ge (2−, spin 1/2), 2.88 eV for the Be vacancy (−, spin 1/2), 6.56 eV for Be on N (2−, spin 1/2), 6.63 eV for interstitial N (2−, spin 1/2), 6.66 eV for N on Be (2−, spin 1/2), 4.85 eV for interstitial N (−), 5.25 eV for Ge on N (−), 6.55 eV for N on Ge (−), 6.94 eV for Be on N (−) and 7.15 eV for N on Be (−). Where a defect costs more at a greater charge, by these energies it never takes that charge with the Fermi level in the gap. Be on Ge (2−) has 4 N at 1.79 Å, where Ge had 4 N at 1.86 Å.", "HSE06 often falls short in a gap this wide. DD-RSH-CAM, a hybrid whose exact exchange follows the crystal's screening in r²SCAN, puts the band edges 5.1 eV apart, by our DFT code and without spin–orbit coupling. With its edges in place of HSE06's, the same defects would give a p-type limit of 1.48 eV and an n-type limit of 1.55 eV. In our tests on four oxides and nitrides, published n-type limits lay within about 0.2 eV of DD-RSH-CAM's, and three p-type ones between the two hybrids'.", "N on Ge (3+), N on Ge (2+), Be on N (4+), Ge on N (7+) and Ge on N (6+) are left out, since each doesn't hold that charge here, and takes electrons from the valence band or from distant atoms. N on Be (4−), N on Ge (7−), N on Ge (6−) and Ge on N (2−) are left out, since each doesn't hold that charge here, and gives electrons to the conduction band or to distant atoms. Whether a defect holds a charge was tested only in PBEsol or r²SCAN, so a state that is left out might be held with the Fermi level between r²SCAN's band edge and HSE06's.", "Another form of this crystal is 3 meV per atom lower, so this one may be unstable to a distortion that this supercell can't hold."]}, "run_times": {"this_property": ["Our DFT code, r²SCAN single point (8 atoms, 128 k-points): 6 s on 4 vCPUs (AMD EPYC).", "Our DFT code, HSE06 single point with band energies (8 atoms, 75 k-points, bands at 1 k-point): 10 s on 16 vCPUs (AMD EPYC).", "Our DFT code, r²SCAN single point with band energies (8 atoms, 245 k-points, bands at 4 k-points): 4 s on 4 vCPUs (AMD EPYC).", "Our DFT code, r²SCAN DFPT Γ-point phonons, permittivity and Born charges with their ground state (8 atoms, 128 k-points, further k-points of its own for the field's response): 21 s on 4 vCPUs (AMD EPYC).", "pydefect, finite-size charge corrections, 161 runs: 2 to 3 s each on 4 vCPUs, summing to 6.2 min.", "Our DFT code, r²SCAN DFPT permittivity and Born charges with their ground state (8 atoms, 128 k-points, further k-points of its own for the field's response): 12 s on 4 vCPUs (AMD EPYC).", "Our DFT code, RPA@r²SCAN dielectric matrix at one q-point with its ground state (8 atoms, 9 k-points, 660 empty bands, 150 eV screening cutoff): 9 s on 4 vCPUs (AMD EPYC).", "Our DFT code, DD-RSH-CAM single point (8 atoms, 75 k-points): 11 s on 16 vCPUs (AMD EPYC).", "Our DFT code, DD-RSH-CAM's screened stand-in single point with band energies (8 atoms, 75 k-points, bands at 1 k-point): 17 s on 16 vCPUs (AMD EPYC).", "Its runs, timed or not, include those on the perfect crystal, and any on an element, but not those behind its hull of competing phases."]}}